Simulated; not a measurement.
{"formula": "Tm3Fe4Ge4", "space_group": "Immm", "property": "altermagnetism and spin splitting", "method": {"name": "r²SCAN", "program": "our DFT code", "known_error": "Its classing of a given order agreed with a second analysis for all 137 antiferromagnets in our tests, so it is as sure as the calculated order and structure."}, "notes": ["The class leaves out the moments of the 4f electrons that are held in the core, and so holds only while those have no order of their own.", "The remaining notes are on the crystal's structure and ground state.", "Tm is calculated as trivalent, with its 4f electrons held in the core, so their moment and levels are left out. Its PAW file is pslibrary's, regenerated with an added f projector that was set by agreement with VASP.", "r²SCAN puts the magnetic metals Cr, Fe and Co too low in energy beside many of their compounds, so one that has been made can seem unstable, most of all where that element is among its competing phases.", "r²SCAN can give a metal moments that are too large, or that the real one lacks, and can choose the wrong order."], "structure": {"cell": {"a": 4.139, "b": 6.775, "c": 13.409}, "sites": [["Tm", "2a", 0, 0, 0], ["Tm", "4j", 0.5, 0, 0.3725], ["Fe", "8l", 0, 0.3218, 0.3273], ["Ge", "4h", 0, 0.1952, 0.5], ["Ge", "4i", 0, 0, 0.2227]], "relaxed_in": "r²SCAN", "starting_structure": "a calculated one from the Materials Project"}, "values": {"is_altermagnet_without_4f_moments": false, "largest_spin_moment_within_a_sphere_without_4f_moments_μB": 2.62, "best_other_order_less_best_altermagnet_meV_per_magnetic_atom": -182}, "ground_state": {"method": "r²SCAN", "program": "our DFT code", "energy_above_hull_meV_per_atom": 26, "magnetic_order_without_4f_moments": "antiferromagnetic"}, "notes_on_the_results": {"notes": ["In the calculated order, spins are parallel out to 2.41 Å, and opposed in half of the Fe–Fe pairs at 3.09 Å and in all at 4.14 Å. The real crystal's pattern can be another.", "It isn't an altermagnet, since a translation takes one spin's atoms to the other's, which makes the two spins' bands the same at every k-point. Of the orders that were searched, the best altermagnet lies 182 meV per Fe higher. That compares the best order of each sort on the structure and k-points of the search's rougher runs, and so leaves out what each gains by relaxing."]}}